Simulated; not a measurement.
{"material": "Ge/AlAs₀.₈₇₅Sb₀.₁₂₅ on GaAs(110)", "family": "junctions between semiconductors of different families", "design": {"substrate": "GaAs", "face": "110", "first": "Ge", "second": "AlAs0.875Sb0.125"}, "junction": "Ge/AlAs₀.₈₇₅Sb₀.₁₂₅ on GaAs(110)", "substrate": "GaAs", "face": "110", "method": "VASP. Each layer is strained to the substrate's lattice and relaxed in r²SCAN+rVV10. Its band edges are HSE06's, plus the shift that spin–orbit coupling gives the valence edge in r²SCAN. A superlattice of the two, relaxed in r²SCAN, lines them up. An alloy's conduction edge is the centre of its lowest unfolded valley. Its valence edge comes from the centre of its cell's three top levels, split again by the standard three-band formula, with its parents' calculated splitting under this strain and the cell's own strength of spin–orbit coupling.", "check_against_measurements": {"summary": "Against 14 measured junctions between families, the barrier for holes missed by 0.38 eV on average and by up to 0.75. Ten have germanium or its tin alloy as one side, six of them from one laboratory, and all ten steps came out too large in size. Only two join a III–V to a II–VI, and both came out about 0.2 eV too small. The other two, with silicon and copper chloride, came out 0.6 eV too small, and silicon-rich layers were left out of these rules after that was seen. Ten were measured on (001), where the offset depends on the interface's make-up, and all were calculated on (110). Barriers for electrons missed by 0.34 on average, their changes were no better than predicting none, and the gaps weren't scored.", "properties": {"barrier for holes": {"bar": "missed, with values 0.38 eV off on average against a bar of 0.34, though its error in a change is 0.17 where predicting no change has 0.49", "least_change_taken_as_resolved": "0.65 eV"}}, "failed": {"barrier for electrons": "an error in a change of 0.34 eV, against a bar of 0.17 and 0.33 for predicting no change"}}, "limits": "The atoms are at rest and the interfaces abrupt. Each layer is taken as coherent and uniform, whether or not it could be grown so. This method's gaps are mostly too small, by up to about 0.3 eV in cubic III–V compounds, 0.5 in cubic II–VI ones and 0.9 in ZnO, so it can close a narrow gap that is really open. Real interfaces between families mix and dope each other, which is left out. Against the centre of the top levels in cells of 256 atoms, in r²SCAN without spin–orbit coupling, an alloy's valence edge was mostly within 0.04 eV, but up to 0.12 too low in alloys of very unlike anions, whose highest, partly localised level lay up to 0.18 above it. The small cell also mixes the valleys, so the conduction edge can lie 0.3 eV above the cell's lowest level, and is then uncertain by about 0.1.", "definition": "A barrier is the step in energy that a carrier meets in passing from the first layer into the second, as the mean of the superlattice's two interfaces. For electrons it is the second layer's conduction edge less the first's, and for holes the first layer's valence edge less the second's.", "barriers_eV": {"HSE06": {"electrons": -0.064, "holes": 0.96}, "HSE06 with spin–orbit coupling": {"electrons": -0.064, "holes": 0.952}}, "alignment_as_calculated": "of type II, with electrons in the second layer and holes in the first, whose edges lie 0.65 eV apart (within the method's error of touching), though its smaller barrier is near enough to zero for the method's error to change the type", "first_layer": {"material": "Ge", "cell": "four atoms", "unstrained_a_by_Vegards_law_A": 5.65, "mean_strain_in_plane_percent": 0.02, "strain_along_growth_axis_percent": 0.04, "mean_tensile_stress_in_plane_GPa": -0.0, "mean_bond_lengths_A": {"Ge–Ge": 2.447}, "band_gap_eV": {"HSE06": 0.806, "HSE06 with spin–orbit coupling": 0.711}, "HSE06_valleys_above_conduction_edge_eV": {"L": [0.0, 0.0, -0.0, -0.0], "Γ": [0.08], "Δ": [0.24, 0.24, 0.24], "X": [0.44, 0.44, 0.44]}, "r2SCAN_splitting_of_top_two_valence_bands_eV": 0.002, "structure_before_relaxing": {"cell_A": [[3.996, 0.0, 0.0], [0.0, 5.651, 0.0], [0.0, 0.0, 3.995]], "symbols": ["Ge", "Ge", "Ge", "Ge"], "positions_A": [[0.0, 0.0, 0.999], [0.0, 1.413, 2.996], [1.998, 2.826, 2.996], [1.998, 4.238, 0.999]]}, "structure_after_relaxing": {"cell_A": [[3.996, 0.0, 0.0], [0.0, 5.651, 0.0], [0.0, 0.0, 3.997]], "symbols": ["Ge", "Ge", "Ge", "Ge"], "positions_A": [[0.0, 0.0, 0.999], [-0.0, 1.413, 2.998], [1.998, 2.826, 2.998], [1.998, 4.238, 0.999]]}}, "second_layer": {"material": "AlAs0.875Sb0.125", "cell": "one special quasirandom structure of 32 atoms", "unstrained_a_by_Vegards_law_A": 5.728, "mean_strain_in_plane_percent": -1.34, "strain_along_growth_axis_percent": 0.89, "mean_tensile_stress_in_plane_GPa": -2.1, "mean_bond_lengths_A": {"Al–As": 2.449, "Al–Sb": 2.589}, "band_gap_eV": {"HSE06": 1.703, "HSE06 with spin–orbit coupling": 1.599}, "HSE06_valleys_above_conduction_edge_eV": {"X": [0.11, 0.07, 0.0], "Δ": [0.23, 0.23, 0.14], "L": [0.99, 0.97, 0.76, 0.75], "Γ": [0.89]}, "splitting_of_top_two_valence_bands_from_its_parents_under_this_strain_eV": 0.104, "small_cells_own_highest_level_above_the_valence_edge_eV": 0.016, "structure_before_relaxing": {"cell_A": [[7.992, 0.0, 0.0], [0.0, 11.302, 0.0], [0.0, 0.0, 8.167]], "symbols": ["Al", "As", "Al", "As", "Al", "As", "Al", "As", "Al", "As", "Al", "As", "Al", "As", "Al", "As", "Al", "As", "Al", "As", "Al", "Sb", "Al", "As", "Al", "As", "Al", "As", "Al", "As", "Al", "Sb"], "positions_A": [[0.0, 0.0, 1.021], [0.0, 1.413, 3.062], [1.998, 2.826, 3.062], [1.998, 4.238, 1.021], [0.0, 0.0, 5.104], [0.0, 1.413, 7.146], [1.998, 2.826, 7.146], [1.998, 4.238, 5.104], [0.0, 5.651, 1.021], [0.0, 7.064, 3.062], [1.998, 8.476, 3.062], [1.998, 9.889, 1.021], [0.0, 5.651, 5.104], [0.0, 7.064, 7.146], [1.998, 8.476, 7.146], [1.998, 9.889, 5.104], [3.996, 0.0, 1.021], [3.996, 1.413, 3.062], [5.994, 2.826, 3.062], [5.994, 4.238, 1.021], [3.996, 0.0, 5.104], [3.996, 1.413, 7.146], [5.994, 2.826, 7.146], [5.994, 4.238, 5.104], [3.996, 5.651, 1.021], [3.996, 7.064, 3.062], [5.994, 8.476, 3.062], [5.994, 9.889, 1.021], [3.996, 5.651, 5.104], [3.996, 7.064, 7.146], [5.994, 8.476, 7.146], [5.994, 9.889, 5.104]]}, "structure_after_relaxing": {"cell_A": [[7.992, 0.0, 0.0], [0.0, 11.302, 0.0], [0.0, 0.0, 8.173]], "symbols": ["Al", "As", "Al", "As", "Al", "As", "Al", "As", "Al", "As", "Al", "As", "Al", "As", "Al", "As", "Al", "As", "Al", "As", "Al", "Sb", "Al", "As", "Al", "As", "Al", "As", "Al", "As", "Al", "Sb"], "positions_A": [[0.009, 0.009, 1.029], [0.015, 1.432, 3.047], [1.991, 2.862, 3.049], [1.984, 4.256, 1.04], [0.094, 0.096, 5.107], [0.019, 1.428, 7.173], [1.906, 2.946, 7.163], [1.984, 4.26, 5.088], [0.015, 5.661, 1.036], [0.02, 7.023, 3.05], [1.982, 8.458, 3.059], [1.979, 9.85, 1.038], [0.001, 5.682, 5.094], [0.019, 7.027, 7.167], [1.998, 8.48, 7.158], [1.969, 9.842, 5.092], [3.993, -0.077, 1.118], [3.981, 1.443, 3.036], [6.002, 2.841, 3.064], [6.009, 4.257, 1.04], [3.888, 0.011, 4.998], [3.986, 1.424, 7.167], [6.093, 2.924, 7.15], [6.01, 4.259, 5.089], [3.981, 5.638, 1.022], [3.975, 7.024, 3.05], [6.007, 8.376, 2.971], [6.017, 9.857, 1.041], [3.997, 5.66, 5.109], [3.976, 7.025, 7.168], [5.992, 8.399, 7.252], [6.009, 9.853, 5.097]]}}, "superlattice_before_relaxing": {"cell_A": [[7.992, 0.0, 0.0], [0.0, 11.302, 0.0], [0.0, 0.0, 32.333]], "symbols": ["Ge", "Ge", "Ge", "Ge", "Ge", "Ge", "Ge", "Ge", "Ge", "Ge", "Ge", "Ge", "Ge", "Ge", "Ge", "Ge", "Ge", "Ge", "Ge", "Ge", "Ge", "Ge", "Ge", "Ge", "Ge", "Ge", "Ge", "Ge", "Ge", "Ge", "Ge", "Ge", "Ge", "Ge", "Ge", "Ge", "Ge", "Ge", "Ge", "Ge", "Ge", "Ge", "Ge", "Ge", "Ge", "Ge", "Ge", "Ge", "Ge", "Ge", "Ge", "Ge", "Ge", "Ge", "Ge", "Ge", "Ge", "Ge", "Ge", "Ge", "Ge", "Ge", "Ge", "Ge", "Al", "As", "Al", "As", "Al", "As", "Al", "As", "Al", "As", "Al", "As", "Al", "As", "Al", "As", "Al", "As", "Al", "As", "Al", "Sb", "Al", "As", "Al", "As", "Al", "As", "Al", "As", "Al", "Sb", "Al", "As", "Al", "As", "Al", "As", "Al", "As", "Al", "As", "Al", "As", "Al", "As", "Al", "As", "Al", "As", "Al", "As", "Al", "Sb", "Al", "As", "Al", "As", "Al", "As", "Al", "As", "Al", "Sb"], "positions_A": [[0.0, 0.0, 0.999], [0.0, 1.413, 2.998], [1.998, 2.826, 2.998], [1.998, 4.238, 0.999], [0.0, 0.0, 4.996], [0.0, 1.413, 6.994], [1.998, 2.826, 6.994], [1.998, 4.238, 4.996], [0.0, 0.0, 8.993], [0.0, 1.413, 10.991], [1.998, 2.826, 10.991], [1.998, 4.238, 8.993], [0.0, 0.0, 12.99], [0.0, 1.413, 14.988], [1.998, 2.826, 14.988], [1.998, 4.238, 12.99], [0.0, 5.651, 0.999], [0.0, 7.064, 2.998], [1.998, 8.477, 2.998], [1.998, 9.889, 0.999], [0.0, 5.651, 4.996], [0.0, 7.064, 6.994], [1.998, 8.477, 6.994], [1.998, 9.889, 4.996], [0.0, 5.651, 8.993], [0.0, 7.064, 10.991], [1.998, 8.477, 10.991], [1.998, 9.889, 8.993], [0.0, 5.651, 12.99], [0.0, 7.064, 14.988], [1.998, 8.477, 14.988], [1.998, 9.889, 12.99], [3.996, 0.0, 0.999], [3.996, 1.413, 2.998], [5.994, 2.826, 2.998], [5.994, 4.238, 0.999], [3.996, 0.0, 4.996], [3.996, 1.413, 6.994], [5.994, 2.826, 6.994], [5.994, 4.238, 4.996], [3.996, 0.0, 8.993], [3.996, 1.413, 10.991], [5.994, 2.826, 10.991], [5.994, 4.238, 8.993], [3.996, 0.0, 12.99], [3.996, 1.413, 14.988], [5.994, 2.826, 14.988], [5.994, 4.238, 12.99], [3.996, 5.651, 0.999], [3.996, 7.064, 2.998], [5.994, 8.477, 2.998], [5.994, 9.889, 0.999], [3.996, 5.651, 4.996], [3.996, 7.064, 6.994], [5.994, 8.477, 6.994], [5.994, 9.889, 4.996], [3.996, 5.651, 8.993], [3.996, 7.064, 10.991], [5.994, 8.477, 10.991], [5.994, 9.889, 8.993], [3.996, 5.651, 12.99], [3.996, 7.064, 14.988], [5.994, 8.477, 14.988], [5.994, 9.889, 12.99], [0.009, 0.009, 17.017], [0.015, 1.432, 19.035], [1.991, 2.862, 19.036], [1.984, 4.256, 17.028], [0.094, 0.096, 21.094], [0.019, 1.428, 23.16], [1.906, 2.946, 23.151], [1.984, 4.26, 21.075], [0.015, 5.661, 17.023], [0.02, 7.023, 19.037], [1.982, 8.458, 19.047], [1.979, 9.85, 17.025], [0.001, 5.682, 21.081], [0.019, 7.027, 23.155], [1.998, 8.48, 23.145], [1.969, 9.842, 21.08], [3.993, 11.225, 17.106], [3.981, 1.443, 19.024], [6.002, 2.841, 19.052], [6.009, 4.257, 17.028], [3.888, 0.011, 20.986], [3.986, 1.424, 23.154], [6.093, 2.924, 23.138], [6.01, 4.259, 21.076], [3.981, 5.638, 17.01], [3.975, 7.024, 19.037], [6.007, 8.376, 18.958], [6.017, 9.857, 17.028], [3.997, 5.66, 21.096], [3.976, 7.025, 23.155], [5.992, 8.399, 23.24], [6.009, 9.853, 21.084], [0.009, 0.009, 25.19], [0.015, 1.432, 27.207], [1.991, 2.862, 27.209], [1.984, 4.256, 25.201], [0.094, 0.096, 29.267], [0.019, 1.428, 31.333], [1.906, 2.946, 31.324], [1.984, 4.26, 29.248], [0.015, 5.661, 25.196], [0.02, 7.023, 27.21], [1.982, 8.458, 27.22], [1.979, 9.85, 25.198], [0.001, 5.682, 29.254], [0.019, 7.027, 31.327], [1.998, 8.48, 31.318], [1.969, 9.842, 29.253], [3.993, 11.225, 25.279], [3.981, 1.443, 27.196], [6.002, 2.841, 27.225], [6.009, 4.257, 25.2], [3.888, 0.011, 29.158], [3.986, 1.424, 31.327], [6.093, 2.924, 31.31], [6.01, 4.259, 29.249], [3.981, 5.638, 25.182], [3.975, 7.024, 27.21], [6.007, 8.376, 27.131], [6.017, 9.857, 25.201], [3.997, 5.66, 29.269], [3.976, 7.025, 31.328], [5.992, 8.399, 31.413], [6.009, 9.853, 29.257]]}, "superlattice_after_relaxing": {"cell_A": [[7.992, 0.0, 0.0], [0.0, 11.302, 0.0], [0.0, 0.0, 32.333]], "symbols": ["Ge", "Ge", "Ge", "Ge", "Ge", "Ge", "Ge", "Ge", "Ge", "Ge", "Ge", "Ge", "Ge", "Ge", "Ge", "Ge", "Ge", "Ge", "Ge", "Ge", "Ge", "Ge", "Ge", "Ge", "Ge", "Ge", "Ge", "Ge", "Ge", "Ge", "Ge", "Ge", "Ge", "Ge", "Ge", "Ge", "Ge", "Ge", "Ge", "Ge", "Ge", "Ge", "Ge", "Ge", "Ge", "Ge", "Ge", "Ge", "Ge", "Ge", "Ge", "Ge", "Ge", "Ge", "Ge", "Ge", "Ge", "Ge", "Ge", "Ge", "Ge", "Ge", "Ge", "Ge", "Al", "As", "Al", "As", "Al", "As", "Al", "As", "Al", "As", "Al", "As", "Al", "As", "Al", "As", "Al", "As", "Al", "As", "Al", "Sb", "Al", "As", "Al", "As", "Al", "As", "Al", "As", "Al", "Sb", "Al", "As", "Al", "As", "Al", "As", "Al", "As", "Al", "As", "Al", "As", "Al", "As", "Al", "As", "Al", "As", "Al", "As", "Al", "Sb", "Al", "As", "Al", "As", "Al", "As", "Al", "As", "Al", "Sb"], "positions_A": [[0.004, 0.024, 1.023], [-0.002, 1.503, 2.985], [1.999, 2.91, 3.004], [1.975, 4.298, 0.995], [-0.0, 0.087, 4.994], [0.001, 1.501, 6.998], [1.999, 2.914, 7.019], [2.002, 4.312, 5.011], [-0.0, 0.086, 9.001], [0.001, 1.497, 11.003], [1.998, 2.912, 11.017], [1.997, 4.326, 9.017], [-0.001, 0.095, 13.008], [-0.004, 1.425, 15.059], [1.998, 2.826, 14.955], [1.998, 4.329, 13.018], [0.007, 5.714, 1.084], [-0.002, 7.174, 3.037], [1.992, 8.572, 3.017], [1.987, 9.886, 0.959], [0.002, 5.722, 5.005], [0.001, 7.145, 7.002], [1.998, 8.563, 7.012], [2.003, 9.981, 5.016], [0.001, 5.739, 9.004], [0.001, 7.144, 11.004], [1.997, 8.56, 11.023], [1.997, 9.972, 9.018], [0.001, 5.746, 13.008], [-0.006, 7.09, 15.048], [1.997, 8.496, 14.975], [1.997, 9.983, 13.022], [3.997, -0.05, 1.134], [4.0, 1.496, 3.023], [5.995, 2.921, 2.987], [6.019, 4.295, 0.956], [3.997, 0.097, 5.028], [3.995, 1.502, 7.022], [5.993, 2.913, 7.015], [5.991, 4.314, 5.004], [3.996, 0.083, 9.011], [3.995, 1.498, 11.002], [5.994, 2.912, 11.022], [5.995, 4.326, 9.017], [3.996, 0.093, 12.996], [3.999, 1.425, 15.036], [5.992, 2.84, 14.973], [5.993, 4.333, 13.024], [3.991, 5.669, 1.039], [4.0, 7.166, 2.99], [6.001, 8.579, 3.054], [6.01, 9.884, 1.003], [3.996, 5.735, 4.986], [3.996, 7.147, 6.994], [5.995, 8.56, 7.024], [5.99, 9.983, 5.042], [3.995, 5.738, 9.0], [3.995, 7.145, 11.003], [5.995, 8.557, 11.015], [5.995, 9.972, 9.02], [3.994, 5.747, 13.012], [4.0, 7.09, 15.056], [5.993, 8.505, 14.942], [5.993, 9.985, 12.999], [0.002, -0.04, 17.045], [0.019, 1.361, 19.072], [1.993, 2.788, 19.035], [1.999, 4.177, 17.011], [0.095, 0.015, 21.107], [0.018, 1.35, 23.161], [1.908, 2.863, 23.13], [1.981, 4.191, 21.066], [0.004, 5.585, 16.997], [0.023, 6.934, 19.026], [1.988, 8.375, 19.038], [1.999, 9.834, 17.056], [-0.0, 5.613, 21.081], [0.018, 6.954, 23.149], [1.998, 8.4, 23.128], [1.965, 9.759, 21.067], [3.994, 11.264, 17.008], [3.976, 1.369, 19.014], [5.998, 2.751, 19.07], [5.991, 4.172, 17.053], [3.886, -0.079, 20.96], [3.987, 1.338, 23.13], [6.092, 2.841, 23.12], [6.011, 4.189, 21.073], [3.989, 5.596, 17.019], [3.971, 6.938, 19.066], [6.0, 8.282, 18.912], [5.992, 9.83, 17.014], [3.996, 5.581, 21.112], [3.976, 6.951, 23.156], [5.992, 8.324, 23.21], [6.013, 9.768, 21.042], [0.008, -0.072, 25.176], [0.014, 1.352, 27.186], [1.991, 2.776, 27.17], [1.984, 4.178, 25.173], [0.095, 0.005, 29.235], [0.025, 1.382, 31.274], [1.896, 2.927, 31.305], [1.986, 4.176, 29.194], [0.013, 5.58, 25.182], [0.019, 6.946, 27.194], [1.983, 8.377, 27.178], [1.979, 9.774, 25.169], [0.001, 5.591, 29.23], [0.02, 6.978, 31.29], [1.999, 8.442, 31.285], [1.97, 9.761, 29.198], [3.993, 11.146, 25.261], [3.982, 1.36, 27.183], [6.001, 2.757, 27.182], [6.008, 4.178, 25.172], [3.887, -0.074, 29.148], [3.983, 1.396, 31.3], [6.105, 2.89, 31.271], [6.008, 4.177, 29.188], [3.982, 5.559, 25.171], [3.977, 6.949, 27.191], [6.007, 8.3, 27.102], [6.016, 9.779, 25.172], [3.996, 5.571, 29.237], [3.977, 6.975, 31.277], [5.993, 8.347, 31.417], [6.008, 9.768, 29.234]]}, "run_times": ["r²SCAN+rVV10 relaxation of a strained layer in VASP, 2 runs (4 to 32 atoms): 121 to 1,101 s each on 16 vCPUs (AMD EPYC).", "r²SCAN and HSE06 levels of a strained layer in VASP, 2 runs (4 to 32 atoms): 413 to 493 s each on 16 vCPUs (AMD EPYC).", "r²SCAN levels of a strained layer, without and with spin–orbit coupling, in VASP, 2 runs (4 to 32 atoms): 45 to 270 s each on 16 vCPUs (AMD EPYC, Intel Xeon).", "r²SCAN relaxation of the superlattice in VASP (128 atoms): 1,603 s on 60 vCPUs (AMD EPYC)."]}